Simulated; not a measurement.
{"material": "amorphous Hf₅₅Si₂₆Al₁₉ oxide", "nominal_atomic_percent": {"Al": 6.54, "Hf": 18.93, "O": 65.58, "Si": 8.95}, "how_its_cells_were_made": "The learned potential PET-MAD-S 1.6 cooled 6 melts of about 101 atoms (starting temperature 3900 to 4400 K) at 86 to 98 K/ps, with its pressure corrected to DFT's, to 45% of their starting temperature, and then to 300 K in a few ps. VASP, in r²SCAN+rVV10 without spin, then relaxed each glass's atoms and volume at 0 K. Springs kept the hot anions from pairing. So fast a quench leaves more disorder than a real glass has, and the composition may really crystallise or unmix.", "cell": "Number 4 of 6. One cell's values scatter about the glass's.", "atoms_in_the_cell": {"Al": 6, "Hf": 19, "O": 65, "Si": 9}, "structure": {"method": "A learned potential's quench, last relaxed in r²SCAN+rVV10 by our DFT code.", "cubic_cell_side_angstrom": 10.686, "positions_angstrom": {"Al": [[9.57, 2.98, 0.7], [0.61, 3.0, 4.82], [3.26, 9.89, 2.64], [0.9, 4.19, 2.14], [3.53, 9.27, 7.35], [9.87, 7.01, 2.88]], "Hf": [[7.03, 3.17, 9.55], [10.19, 6.06, 9.96], [4.21, 4.68, 1.13], [1.45, 0.95, 0.27], [3.2, 2.08, 4.47], [2.21, 6.96, 1.97], [4.89, 3.89, 7.08], [5.64, 6.22, 9.18], [6.61, 2.54, 2.17], [4.96, 5.59, 4.27], [0.36, 9.56, 8.17], [2.25, 5.4, 6.84], [5.74, 0.61, 7.45], [7.83, 5.12, 5.02], [5.79, 8.65, 5.24], [2.47, 1.68, 7.76], [4.56, 1.24, 10.46], [1.54, 8.7, 5.14], [7.46, 5.64, 1.31]], "O": [[3.56, 4.64, 5.41], [0.66, 6.07, 2.8], [1.97, 8.64, 3.16], [6.53, 4.65, 8.13], [6.4, 8.03, 9.33], [3.19, 0.19, 1.05], [10.27, 3.84, 3.42], [4.92, 9.95, 3.57], [10.17, 8.18, 9.45], [7.01, 0.7, 2.88], [3.67, 5.9, 2.77], [10.0, 1.76, 4.65], [1.88, 9.97, 6.79], [9.39, 10.62, 8.2], [5.35, 9.28, 7.17], [6.25, 0.23, 5.48], [8.29, 9.6, 10.54], [9.83, 4.82, 8.49], [7.81, 3.32, 3.78], [6.11, 9.26, 1.07], [4.49, 2.73, 1.3], [2.88, 3.64, 7.77], [5.66, 7.56, 3.33], [9.63, 7.71, 1.25], [5.88, 4.63, 2.6], [5.78, 6.72, 0.94], [5.75, 4.59, 10.46], [0.61, 2.51, 1.1], [9.04, 2.26, 9.82], [2.6, 0.41, 3.76], [6.01, 4.19, 5.39], [7.54, 1.75, 7.92], [3.82, 0.21, 8.26], [0.54, 4.3, 6.18], [5.26, 2.4, 8.73], [7.85, 3.76, 0.82], [6.22, 6.64, 5.47], [3.78, 8.39, 1.61], [5.12, 1.99, 3.74], [3.61, 8.54, 5.62], [1.74, 2.02, 5.87], [1.93, 3.31, 3.54], [8.38, 6.07, 3.08], [9.02, 6.54, 5.79], [1.45, 6.04, 8.66], [1.6, 6.88, 5.72], [0.15, 10.07, 0.49], [4.33, 1.91, 6.39], [10.23, 4.71, 0.76], [2.23, 4.81, 1.11], [10.37, 8.76, 6.45], [8.95, 1.96, 2.02], [3.76, 6.33, 10.19], [10.12, 8.23, 4.1], [1.42, 7.24, 0.13], [5.99, 10.57, 9.48], [2.82, 2.06, 9.89], [4.25, 5.86, 7.67], [10.24, 2.38, 7.58], [8.64, 3.92, 6.29], [8.18, 6.13, 10.22], [6.48, 1.8, 0.27], [7.8, 8.85, 5.38], [1.11, 0.58, 8.96], [2.65, 8.36, 8.67]], "Si": [[5.86, 0.55, 3.95], [6.72, 9.33, 10.23], [9.22, 2.55, 3.5], [9.72, 8.95, 0.19], [9.11, 1.48, 8.35], [2.43, 7.0, 9.55], [9.21, 8.1, 5.48], [5.35, 8.04, 1.8], [9.96, 3.94, 7.17]]}}, "density": {"method": "The volume that VASP's r²SCAN+rVV10 gave after the learned potential's quench.", "known_error": "It was 4% from the measured density (root mean square) in 45 oxide glasses and dense films.", "g_per_cm3": 6.59}, "thermal_conductivity": {"method": "Calculated by the harmonic theory of Allen and Feldman, in r²SCAN+rVV10 without spin, by our plane-wave PAW DFT code. That relaxed the cell's atoms again at its volume, to 0.003 eV/Å, and found its force constants by perturbation theory, at 500 eV and Γ. They were interpolated to 4×4×4 wavevectors, with the long-ranged forces of the Born charges. A mode's diffusivity sums its couplings to the others by the heat flux, and we gave that sum's delta function a Gaussian's standard deviation of 1.3 meV, which is four spacings of the lower half of the modes. The modes have Bose–Einstein statistics, and the structure is frozen at every temperature. Anharmonicity, the long free paths of sound waves, any electrons' heat and a film's interfaces are left out.", "known_error": "It usually reads low, and it failed its check on films. For about 55 bulk oxide glasses at room temperature, it gave a median 0.8 of the measured value, and 0.65 to 1.1 for eight in ten. About a quarter of those were measured as diffusivities, which we multiplied by our own heat capacities. For 19 oxide and nitride films the median was 0.8 too, but that range was 0.5 to 1.6, and it predicted the changes between one laboratory's films no better than assuming none. In–Zn and In–Ga–Zn oxides read 0.45 to 0.75, and no oxide of Hf or Zr could be checked. Other temperatures are nearly unchecked, and the cold values can be much lower still, as Si₃N₄'s was at 100 K.", "at_300_k_w_per_m_k": 0.704, "along_x_y_and_z_at_300_k_w_per_m_k": [0.687, 0.69, 0.735], "by_temperature_w_per_m_k": {"100 K": 0.324, "150 K": 0.46, "200 K": 0.566, "250 K": 0.645, "300 K": 0.704, "400 K": 0.781, "500 K": 0.825, "600 K": 0.853}}, "dielectric_response": {"method": "Perturbation theory in r²SCAN+rVV10 by our DFT code, on a shifted 2×2×2 mesh, with the ions' part from the harmonic modes at Γ. One soft mode can dominate that part in a cell.", "known_error": "These weren't themselves checked against measurements. In 356 oxide cells both constants were a median 2% above those of a method in VASP, whose static constant erred by about 25% against measured oxides. That one was 1.6 to 1.8 times too high for five of nine films with much La or Zr, and only 0.4 to 0.6 of the four highest measured constants, those of Nb₂O₅, SrTa₂O₆, LaLuO₃ and a bismuth borate.", "electronic_dielectric_constant": 3.5, "static_dielectric_constant": 11.6, "mean_born_charges_e": {"Al": 3.01, "Hf": 4.64, "O": -2.11, "Si": 3.47}}, "run_times": ["r²SCAN+rVV10 relaxation, perturbation theory with a field and Allen–Feldman sums in our DFT code (99 atoms): 633 s on 16 vCPUs (AMD EPYC)."]}